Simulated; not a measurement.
{"material": "amorphous Ge₃₀As₅Se₆₅", "family": "infrared chalcogenide glasses", "design": {"base": "Se", "second": "Ge", "second_percent": 30, "third": "As", "third_percent": 5, "fourth": null, "fourth_percent": 0}, "nominal_atomic_percent": {"As": 5.0, "Ge": 30.0, "Se": 65.0}, "method": "One cell of this glass, which learned potentials quenched from the melt and DFT then relaxed. One cell's values scatter about the glass's. The melts were cooled under a load, which was chosen to bring six trial glasses near their measured densities. So fast a quench leaves more disorder than a real glass has, and the composition may really crystallise or unmix. VASP then calculated the cells in r²SCAN+rVV10 at one k-point, without spin. A cell counts as relaxed if no force is over 0.15 eV/Å. A learned potential proposes how the ions follow a strain or a field, and directions in which it slides are pinned. That can leave one cell's modulus a fifth too high. The moduli are Voigt's averages, an upper bound. Neighbours are counted within 0.4 Å of the sum of their covalent radii but not across four-membered rings, and their means are over the atoms. The mean bond length averages each kind of bond's median. The formation energy is from the elements' crystals and molecules, whose runs had their own cutoff and k-meshes, with no correction. The electrons' responses are plain r²SCAN's. The spectrum is of independent electrons on a finer mesh, with the empty bands raised by HSE06's shift. Tauc's line is fitted where α is 100,000 to 400,000 per cm. The index is at 1550 nm, from that spectrum alone. The index leaves out the defects' absorption, below the Tauc gap or under 0.25 eV in r²SCAN. A nearly gapless cell's index can be a fifth from the others'.", "check_against_measurements": {"summary": "Against measurements on chalcogenide films and glasses, this method's mean error, and its root-mean-square error in a change, were: density 3% low and 4% (32 cases, and 1 with no value); Young's modulus 14% low and 20% (32 cases); index 7% high and 11% (18 cases); dielectric constant κ 4% high and 24% (8 cases, and 2 with no value); Tauc gap 22% low and 29% (27 cases). Over amorphous materials of all sorts, they were 1% high and 2% for 50 bond lengths, and 1% high and 13% for 53 coordination numbers. Between like materials the Tauc gap did no better than predicting no change. There were too few cases to judge dielectric constant κ. No formation energy or thermal conductivity was compared.", "properties": {"density": {"bar": "met", "least_change_taken_as_resolved": "10%"}, "Young's modulus": {"bar": "missed, with an error in a change of 20%, against a bar of 13% and 44% for predicting no change", "least_change_taken_as_resolved": "22%"}, "refractive index": {"bar": "missed, with an error in a change of 11%, against a bar of 3.5% and 22% for predicting no change", "least_change_taken_as_resolved": "13%"}, "mean bond length": {"bar": "missed, with an error in a change of 2.7% among films, against a bar of 2% and 22% for predicting no change", "least_change_taken_as_resolved": "4%"}, "mean coordination number": {"bar": "missed, with an error in a change of 13% (15% among films), against a bar of 10% and 69% for predicting no change", "least_change_taken_as_resolved": "17%"}}, "failed": {"Tauc gap, between like materials": "an error in a change of 29%, against a bar of 9% and 24% for predicting no change"}}, "atoms_in_the_cell": {"As": 6, "Ge": 30, "Se": 66}, "density_g_per_cm3": 4.217, "youngs_modulus_gpa": 12.576, "mean_coordination": 2.647, "mean_bond_length_angstrom": 2.391, "formation_energy_ev_per_atom": -0.169, "bulk_modulus_gpa": 9.449, "shear_modulus_gpa": 4.92, "failures": [], "structure_from_the_learned_potential": {"cubic_cell_side_angstrom": 14.422, "positions_angstrom": {"As": [[4.335, 0.214, 11.901], [9.737, 3.788, 2.164], [10.2, 12.927, 9.124], [5.93, 7.999, 12.019], [9.005, 9.896, 1.695], [10.659, 10.719, 7.907]], "Ge": [[11.28, 10.847, 1.098], [1.39, 14.026, 3.868], [10.942, 2.674, 10.866], [1.146, 7.088, 12.793], [6.693, 2.069, 0.786], [5.165, 11.256, 10.585], [13.3, 14.27, 10.371], [5.688, 2.638, 6.086], [2.12, 13.724, 0.169], [12.217, 2.225, 7.518], [4.466, 13.314, 5.488], [6.648, 8.852, 3.845], [8.697, 1.315, 7.931], [4.844, 4.796, 13.144], [3.371, 8.607, 1.93], [6.803, 0.759, 2.936], [11.556, 7.021, 6.093], [13.734, 8.974, 7.026], [13.734, 4.283, 4.787], [0.371, 9.472, 1.685], [6.481, 6.185, 5.427], [0.472, 1.877, 2.252], [1.9, 7.408, 8.966], [11.197, 11.757, 12.454], [2.417, 13.242, 11.141], [1.132, 6.816, 3.201], [11.468, 4.193, 14.038], [8.765, 13.519, 0.604], [4.005, 4.988, 10.125], [8.578, 9.83, 10.799]], "Se": [[2.644, 4.923, 12.114], [10.583, 9.173, 9.79], [4.45, 13.755, 14.152], [10.723, 5.791, 1.198], [11.471, 4.95, 4.974], [1.106, 12.375, 12.944], [9.019, 14.203, 2.827], [8.374, 13.382, 7.631], [4.637, 4.698, 5.545], [7.797, 0.667, 13.561], [4.989, 10.142, 12.7], [5.082, 13.614, 3.137], [8.379, 10.514, 3.919], [12.686, 8.724, 4.901], [4.243, 7.121, 9.126], [13.059, 11.103, 7.769], [11.047, 2.219, 0.844], [0.929, 1.381, 14.402], [5.63, 11.679, 6.477], [8.271, 8.303, 12.559], [1.741, 9.185, 3.714], [12.922, 11.944, 10.84], [4.017, 1.047, 6.499], [2.192, 9.686, 0.154], [0.964, 5.179, 8.608], [9.0, 12.131, 11.475], [7.472, 2.29, 4.587], [13.687, 4.201, 13.29], [1.683, 8.919, 7.11], [9.315, 7.735, 6.371], [2.806, 3.66, 8.598], [12.204, 1.049, 12.091], [4.529, 2.86, 0.097], [6.891, 2.871, 8.108], [7.816, 11.381, 0.246], [1.118, 0.484, 10.029], [13.417, 11.354, 2.08], [13.524, 6.115, 11.923], [7.75, 4.149, 0.871], [3.039, 11.561, 9.571], [5.559, 6.857, 14.134], [1.003, 8.577, 10.788], [6.053, 4.333, 11.125], [12.271, 3.787, 9.275], [5.307, 9.88, 2.15], [5.59, 8.372, 5.894], [11.172, 13.149, 0.088], [3.188, 6.257, 2.122], [10.215, 2.129, 6.283], [10.007, 4.382, 12.189], [11.587, 9.644, 13.452], [7.268, 6.651, 3.213], [12.792, 7.105, 8.161], [2.365, 1.755, 3.641], [9.062, 1.394, 10.266], [13.933, 4.023, 2.408], [2.074, 12.774, 5.717], [8.253, 5.684, 6.957], [12.506, 14.353, 8.107], [2.098, 12.489, 2.186], [13.821, 7.317, 1.61], [6.04, 13.459, 10.746], [13.569, 0.186, 3.297], [14.191, 2.448, 6.218], [6.763, 10.019, 9.269], [0.917, 5.903, 5.375]]}}, "structure_relaxed_by_dft": {"cubic_cell_side_angstrom": 14.562, "positions_angstrom": {"As": [[4.318, 0.171, 12.07], [9.817, 3.839, 2.187], [10.231, 12.887, 9.213], [6.026, 8.094, 12.137], [9.169, 9.928, 1.557], [10.576, 10.686, 7.879]], "Ge": [[11.399, 10.99, 1.021], [1.422, 14.246, 3.963], [11.17, 2.564, 10.968], [1.115, 7.177, 12.883], [6.788, 2.057, 0.79], [5.188, 11.332, 10.798], [13.538, 14.324, 10.366], [5.733, 2.728, 6.21], [2.136, 13.871, 0.251], [12.36, 2.214, 7.567], [4.507, 13.538, 5.541], [6.737, 8.914, 3.773], [8.829, 1.288, 8.035], [4.947, 4.854, 13.221], [3.41, 8.753, 1.924], [6.74, 0.898, 3.015], [11.649, 6.972, 6.045], [13.75, 8.997, 7.016], [13.881, 4.29, 4.774], [0.326, 9.544, 1.717], [6.519, 6.242, 5.391], [0.514, 1.932, 2.317], [1.806, 7.467, 9.02], [11.606, 12.383, 12.607], [2.39, 13.349, 11.312], [1.199, 6.87, 3.222], [11.619, 4.144, 14.196], [8.967, 13.652, 0.864], [4.022, 5.114, 10.213], [8.623, 9.919, 10.805]], "Se": [[2.716, 4.992, 12.23], [10.471, 9.053, 9.66], [4.465, 13.892, 14.34], [10.838, 5.791, 1.16], [11.591, 4.9, 4.945], [1.019, 12.614, 13.128], [8.865, 14.421, 3.075], [8.386, 13.505, 7.75], [4.662, 4.818, 5.751], [7.969, 0.569, 13.849], [5.05, 10.181, 12.9], [4.952, 13.969, 3.168], [8.507, 10.531, 3.797], [12.764, 8.677, 4.859], [4.162, 7.304, 9.291], [12.978, 11.099, 7.715], [11.161, 2.228, 0.955], [0.972, 1.407, 0.053], [5.691, 11.881, 6.444], [8.358, 8.469, 12.658], [1.744, 9.253, 3.716], [13.275, 12.036, 10.803], [4.043, 1.126, 6.597], [2.167, 9.848, 0.189], [0.975, 5.2, 8.761], [9.19, 12.181, 11.328], [7.424, 2.52, 4.595], [13.874, 4.201, 13.554], [1.566, 9.027, 7.205], [9.419, 7.727, 6.219], [2.866, 3.776, 8.645], [12.491, 0.994, 12.156], [4.656, 2.86, 14.512], [7.015, 2.864, 8.209], [8.025, 11.569, 0.227], [1.224, 0.468, 10.104], [13.4, 11.239, 2.336], [13.714, 6.049, 12.064], [7.863, 4.144, 0.816], [3.031, 11.589, 9.833], [5.657, 6.896, 14.246], [0.705, 8.538, 10.784], [6.12, 4.513, 11.154], [12.431, 3.743, 9.363], [5.355, 10.011, 2.141], [5.697, 8.454, 5.85], [11.336, 13.393, 0.936], [3.301, 6.389, 2.195], [10.3, 2.221, 6.398], [10.218, 4.268, 12.302], [11.916, 10.047, 13.484], [7.265, 6.678, 3.145], [12.835, 7.1, 8.134], [2.381, 1.869, 3.747], [9.221, 1.371, 10.374], [14.102, 4.077, 2.389], [2.108, 13.009, 5.821], [8.315, 5.728, 6.891], [12.719, 14.511, 8.121], [2.09, 12.67, 2.289], [14.043, 7.32, 1.615], [6.064, 13.54, 11.021], [13.743, 0.259, 3.373], [14.33, 2.509, 6.259], [6.663, 10.053, 9.4], [0.923, 5.925, 5.363]]}}, "run_times": ["melt and quench on a learned NEP in LAMMPS, and an anneal on PET-MAD-S 1.6, 6 runs (98 to 102 atoms): 719 to 1,401 s each on 4 vCPUs (AMD EPYC, Intel Xeon).", "r²SCAN+rVV10 relaxation in VASP, 6 runs (98 to 102 atoms): 977 to 2,250 s each on 16 vCPUs (AMD EPYC, Intel Xeon).", "r²SCAN response to a field in VASP, 4 runs (98 to 102 atoms): 1,340 to 2,657 s each on 16 vCPUs (AMD EPYC, Intel Xeon).", "r²SCAN+rVV10 force constants in VASP, 4 runs (98 to 102 atoms): 529 to 784 s each on 16 vCPUs (AMD EPYC, Intel Xeon).", "r²SCAN+rVV10 elastic constants in VASP, 6 runs (98 to 102 atoms): 782 to 1,178 s each on 16 vCPUs (AMD EPYC, Intel Xeon).", "HSE06 levels in VASP, 4 runs (98 to 102 atoms): 147 to 254 s each on 16 vCPUs (AMD EPYC, Intel Xeon).", "r²SCAN optical spectrum in VASP, 4 runs (98 to 102 atoms): 364 to 695 s each on 16 vCPUs (AMD EPYC, Intel Xeon)."]}